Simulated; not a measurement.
{"formula": "ScAl3C3", "space_group": "P6_3/mmc", "property": "point defect", "of": {"defect": "Zr on Sc's site"}, "method": {"name": "HSE06 supercell at one k-point, with the atoms held where r²SCAN left them after a search in PBEsol, and corrected for its size", "program": "VASP 6.6.1, with our DFT code for the band gap and the permittivities, and pydefect 0.10.1 for the correction", "known_error": "Twenty donors' levels were 0.13 eV from measured ones on average, but the eight deeper than 0.1 eV were 0.3 off and the worst 1.2."}, "notes": ["Charges from +1 to −3 were calculated, in a supercell of 126 atoms whose images lie 10.0 Å apart. There, at one mean-value k-point, away from Γ, VASP relaxed 17 defect structures with PBEsol, and then, with r²SCAN, the best at each charge that the defect held. A relaxation stops, often at its first step in the second functional, once it is predicted to gain under 4 meV more in the first or 8 meV in the second, and that gain is counted. One that runs out of steps may have up to 50 meV left. The size correction (after Kumagai and Oba) uses a static permittivity of 22 to over 200 by axis.", "Where Zr has a partly filled d or f shell, its levels are less sure, since its structures and spins are r²SCAN's, and a hybrid too can misplace such a shell.", "Only the nearest neighbours are listed, so longer bonds may be left out.", "A shallow level's depth isn't the hybrid's own, since the model takes its mass and permittivity from the study in r²SCAN.", "The remaining notes are on the crystal's structure and ground state.", "In an intermetallic compound, boride, carbide or silicide of a transition metal, the gap in r²SCAN can be too wide as well as too narrow."], "structure": {"cell": {"a": 3.346, "c": 16.722}, "sites": [["Sc", "2a", 0, 0, 0], ["Al", "2c", "1/3", "2/3", 0.25], ["Al", "4f", "1/3", "2/3", 0.6295], ["C", "2d", "1/3", "2/3", 0.75], ["C", "4f", "1/3", "2/3", 0.0869]], "relaxed_in": "r²SCAN", "starting_structure": "a measured one from the Crystallography Open Database"}, "values": {"host_band_gap_eV": 0.74, "stable_charges": [1, 0], "transition_levels": [{"charges": "+1/0", "above_valence_band_eV": 0.74, "below_conduction_band_eV": 0.0, "kind": "shallow donor"}]}, "ground_state": {"method": "r²SCAN", "program": "our DFT code", "energy_above_hull_meV_per_atom": 0, "magnetic_order": "none"}, "notes_on_the_results": {"notes": ["VASP then ran HSE06 on four of the defect's structures and on the perfect cell, with the atoms held. Those are the states that were stable in r²SCAN or might become so, and the hybrid hasn't tested any other charge. The valence-band top is the perfect cell's highest level, moved by r²SCAN's step from its k-point to the true top, and the gap of 0.7 eV is HSE06's by our DFT code.", "As the Fermi level rises through the gap, the defect's charge goes from +1 to 0. (+1/0) is shallow: no deeper state of its electron was found, and a hydrogen-like model with a calculated band mass of 0.39 free-electron masses binds it by under 0.01 eV. No negative state was found to be stable in the gap (though the crossing (+1/−1) lies only 0.14 eV inside the conduction band).", "Counting from the valence-band top, the study from r²SCAN's energies, in the same gap, has (+1/0) at 0.74 eV.", "At a charge of +1, it has 6 C at 2.40 Å and 6 Al at 2.93 Å, where Sc had 6 C at 2.42 Å and 6 Al at 2.90 Å."]}, "run_times": {"this_property": ["Our DFT code, r²SCAN single point (14 atoms, 98 k-points): 6 s on 4 vCPUs (AMD EPYC).", "Our DFT code, HSE06 single point (14 atoms, 128 k-points): 22 s on 16 vCPUs (AMD EPYC).", "Our DFT code, r²SCAN single point with band energies (14 atoms, 162 k-points, bands at 4 k-points): 6 s on 4 vCPUs (AMD EPYC).", "Our DFT code, r²SCAN DFPT Γ-point phonons, permittivity and Born charges with their ground state (14 atoms, 128 k-points, 363-point k-mesh for the density and further k-points of its own for the field's response): 25 s on 16 vCPUs (AMD EPYC).", "Our DFT code, r²SCAN DFPT Γ-point phonons with their ground state (14 atoms, 507 k-points): 32 s on 16 vCPUs (AMD EPYC).", "pydefect, finite-size charge corrections, 22 runs: 3 to 7 s each on 4 vCPUs, summing to 1.7 min.", "Its runs, timed or not, include those on the perfect crystal, and the semilocal search for the defect's structures."]}}